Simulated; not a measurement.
{"formula": "Y4SnPS2", "space_group": "P2/m", "property": "Bader charges", "method": {"name": "r²SCAN, with Bader's analysis of the density", "program": "our DFT code", "known_error": "In our tests on over 100 crystals, our DFT code's and VASP's mean charges of an element differed by 0.01 e in the median, and by about 0.3 e at most, in perchlorates, where our DFT code's match a calculation with all the electrons."}, "notes": ["Sites are numbered by element in the order of the structure's list, and are given only where an element's atoms differ by 0.05 e or more.", "A Bader charge is not an oxidation state: in a salt it's usually smaller, and in an alloy it also counts how the atoms share the space.", "Our own script averages the atoms' charges, and gives any maximum of the density on a bond between two like atoms of a non-metal or metalloid to those atoms.", "Electrons between the atoms, as in an electride, count as an atom's unless the density has a maximum there.", "The values leave out spin–orbit coupling."], "structure": {"cell": {"a": 7.041, "b": 4.072, "c": 7.097, "beta": 109.6}, "sites": [["Y", "2m", 0.2477, 0, 0.7396], ["Y", "2n", 0.2572, 0.5, 0.2634], ["Sn", "1a", 0, 0, 0], ["P", "1f", 0, 0.5, 0.5], ["S", "1e", 0.5, 0.5, 0], ["S", "1g", 0.5, 0, 0.5]], "relaxed_in": "r²SCAN", "starting_structure": "a calculated one from the Alexandria database"}, "values": {"mean_charges_e": {"Y": 1.77, "Sn": -1.9, "P": -1.99, "S": -1.59}, "charges_of_unlike_sites_e": {"Y1": 1.8, "Y2": 1.73}, "mean_basin_volumes_Å3": {"Y": 15.9, "Sn": 37.7, "P": 31.8, "S": 29.3}}, "ground_state": {"method": "r²SCAN", "program": "our DFT code", "energy_above_hull_meV_per_atom": 76, "magnetic_order": "none"}, "run_times": {"this_property": ["Our DFT code, r²SCAN single point with Bader charges (8 atoms, 432 k-points): 11 s on 16 vCPUs (AMD EPYC)."]}}